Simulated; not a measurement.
{"formula": "NaMg2AlF8", "space_group": "Cmmm", "property": "Bader charges", "method": {"name": "r²SCAN, with Bader's analysis of the density", "program": "our DFT code", "known_error": "In our tests on over 100 crystals, our DFT code's and VASP's mean charges of an element differed by 0.01 e in the median, and by about 0.3 e at most, in perchlorates, where our DFT code's match a calculation with all the electrons."}, "notes": ["A Bader charge is not an oxidation state: in a salt it's usually smaller, and in an alloy it also counts how the atoms share the space.", "Our own script averages the atoms' charges, and gives any maximum of the density on a bond between two like atoms of a non-metal or metalloid to those atoms.", "The remaining notes are on the crystal's structure and ground state.", "The gap of a halide in r²SCAN is typically 25 to 35% too narrow, by our tests."], "values": {"mean_charges_e": {"Na": 0.9, "Mg": 1.8, "Al": 2.64, "F": -0.89}, "mean_basin_volumes_Å3": {"Na": 7.3, "Mg": 4.6, "Al": 3.1, "F": 14.1}}, "structure": {"cell": {"a": 6.438, "b": 6.59, "c": 6.225}, "sites": [["Na", "2a", 0, 0, 0], ["Mg", "4l", 0, 0.5, 0.2484], ["Al", "2d", 0, 0, 0.5], ["F", "4i", 0, 0.3181, 0], ["F", "4j", 0, 0.2859, 0.5], ["F", "8o", 0.1958, 0, 0.2953]], "relaxed_in": "r²SCAN", "starting_structure": "a calculated one from the Alexandria database"}, "ground_state": {"method": "r²SCAN", "program": "our DFT code", "energy_above_hull_meV_per_atom": 32, "magnetic_order": "none"}, "run_times": {"this_property": ["Our DFT code, r²SCAN single point with Bader charges (12 atoms, 300 k-points): 19 s on 4 vCPUs (Intel Xeon)."]}}